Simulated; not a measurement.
{"formula": "Mo4Cr", "space_group": "I4/m", "property": "magnetic ground state among collinear orders", "method": {"name": "r²SCAN", "program": "dft", "known_error": "On metals of V to Ni other than oxides and halides in our tests, it told rightly whether a magnet has a net moment or is an antiferromagnet in 82 of 96, made strong magnets' net moments 14% too large on average, and gave moments to 13 of 22 that have no magnetic order. Its competing phases and elements may have used any of our builds. Put on one zero, their energies agreed within 0.13 meV per atom in nine of ten, but about one magnetic run in fifty ended in another state."}, "notes": ["The moments are spins alone, and a site's is that within a sphere whose radius is about 0.4 of its atom's shortest bond.", "r²SCAN puts the magnetic metals Cr, Fe and Co too low in energy beside many of their compounds, so one that has been made can seem unstable, most of all where that element is among its competing phases.", "Plain r²SCAN's moments in the antiferromagnetic metals that we tested were about right where the measured ones are large, but 1 to 2 μB too high where those are about 2 μB or less. Plain r²SCAN also gives moments, small or large, to many metals that have no magnetic order."], "caution": "Some of these results are doubtful; see the notes after them.", "structure": {"cell": {"a": 6.946, "c": 3.112}, "sites": [["Mo", "8h", 0.2009, 0.3984, 0], ["Cr", "2a", 0, 0, 0]], "relaxed_in": "r²SCAN", "starting_structure": "a calculated one from the Alexandria database"}, "values": {"magnetic_order": "antiferromagnetic", "kind_of_order_is_decided_in_this_method": true, "net_moment_μB_per_formula_unit": 0.0, "site_moments_μB": {"Mo": [0.41, -0.41], "Cr": [1.53, -1.53]}, "list_of_orders": [{"order": "the ground state's order (spins opposed in all of the Cr–Cr pairs at 5.14 Å)", "energy_meV_per_magnetic_atom": -36}, {"order": "no moments", "energy_meV_per_magnetic_atom": 0}]}, "ground_state": {"method": "r²SCAN", "program": "dft", "energy_above_hull_meV_per_atom": 97}, "notes_on_the_results": {"notes": ["By their coarse meshes of k-points, the list's energies can be several meV off.", "Spins are parallel out to 3.11 Å, and opposed in all of the Cr–Cr pairs at 5.15 Å and in none at 6.22 Å. The spins form alternating (100) layers, 3.5 Å apart.", "This is the lowest state found from 12 collinear starts. The list's distances and energies, per Cr, are from rougher runs with fewer k-points, on the structure relaxed from parallel spins. With the two compared states relaxed and with the full k-points, this state lies 65 meV per Cr below the state without moments."]}}